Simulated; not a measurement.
{"material": "amorphous LaAlO₃", "defect": "interstitial Ti", "method": "These results are calculated by density functional theory, in the hybrid HSE06 unless a key names another functional. The film is modelled by 6 periodic cells, with no surface, which were chosen from 8 for a low energy and a wide gap. First the learned potential PET-MAD-S 1.6 quenched them from the melt at about 60 K/ps, with springs to keep hot anions from pairing. r²SCAN then aged each by keeping whichever of over 100 local disturbances lowered it, and r²SCAN+rVV10 relaxed it to zero stress. Plain r²SCAN then relaxed its atoms once more. Each site is a random hollow of a cell. The film only relaxes about the defect, and isn't melted or annealed with it, so an impurity that was there during growth may be bonded otherwise. The search can move the defect by a bond or more, and to another place at each charge. Our plane-wave PAW DFT code relaxed each charge at fixed volume and spin, first in r²SCAN (500 eV) from distorted starts and from the neighbouring charges' structures, and then in HSE06 (450 eV) from the best of those, at the k-point (¼, ¼, ¼), with Γ too for the band edges. Spin–orbit coupling and zero-point motion are left out. Charged cells have Kumagai and Oba's correction, and vertical levels that of Gake et al., both in our own code, with the film's dielectric constants from perturbation theory in r²SCAN, at Γ in one to three of its cells.", "known_error": "In our tests, mostly on vacancies, H and main-group guests in oxides and nitrides, a site's thermodynamic level in HSE06 moved by 0.05 eV in VASP at the same structures (root mean square), by 0.2 in a cell four times as large, and by 0.2 with 60% more starts, which moved a mean of six sites by 0.1. Most hardly moved, and a few by 1 eV or more. Those starts moved HSE06's vertical levels by 0.4 eV, and formation energies in both HSE06 and r²SCAN by 0.2, apart from two sites in Si₃N₄. Where we compared them, HSE06's gaps of such cells lay from about 1.5 eV under measured ones (SiO₂ and AlN) to about 1 over (Nb₂O₅), so whether a level near an edge is in a real film's gap isn't settled.", "check_against_measurements": "In HSE06, eleven vertical levels in amorphous oxides were 0.9 eV from measured absorption, photoemission and detrapping energies (root mean square), which misses our bar of 0.6, though an absorption also has the attraction that these leave out. The error in a change was 1.2 eV, against 2.1 for predicting none. HSE06's thermodynamic levels in two silicate glasses failed against redox potentials in melts: under 80% of pairs were in order, and changes were worse than predicting none. A melt compensates each charge and these cells don't, and the errors follow the defect's charge, by about 1 eV for each unit.", "definitions": "A level is the Fermi level at which two relaxed charges are equal in energy, whatever barrier lies between them. A vertical level keeps the atoms of its first charge, and has no attraction between electron and hole. Each method's edges are its own highest filled and lowest empty levels of the same cell with nothing added. They can be tail states, and they and the film's own traps can lie on the miscoordinated atoms that a fast quench leaves. U is the level at which a charge gains an electron less that at which it loses one. It is given only at sites where every carrier is on or beside the defect, and the spin on the Ti changes in both steps with no bond between anions made or broken, so its mean needn't be the difference of the mean levels. A carrier counts as spread if under about half of it lies in a sphere of 15 atoms' volume. So small a cell can't hold a shallow, hydrogen-like state. A state with no unpaired electron is spin-restricted. Each method has its own state of each charge, which is the lowest that it found, except that one with a spread carrier has to be 0.7 eV lower to count, and one with a carrier trapped elsewhere 0.5 eV. Charges that weren't tried can be lower, as the film itself can trap further carriers. A bond is any contact within 0.45 Å of the covalent radii's sum that no third atom bridges at over 80°. Formation energies have the Fermi level at the method's own valence edge, and exchange atoms with ω-Ti. They leave out what the glass itself gained, where undoing the defect shows a gain. If the Ti held all the change, its formal valence would be the charge. An atom's spin or share is that in its Voronoi cell.", "charges_tried": ["+4", "+3", "+2", "+1", "0"], "site": "4 of 6", "place_angstrom": [1.38, 0.91, 2.24], "the_host_cells_atoms_by_number_of_bonds_in_r2scan": {"Al": {"4": 18, "5": 3}, "La": {"5": 1, "6": 6, "7": 10, "8": 4}, "O": {"3": 24, "4": 37, "5": 2}}, "structure_before_relaxing_made_from_the_r2scan_host": {"lattice_angstrom": [[11.902, 0.351, 0.035], [0.346, 11.219, -0.423], [0.026, -0.409, 11.36]], "positions_angstrom": {"Al1": [9.3, 8.89, 8.03], "Al2": [11.75, 7.16, 7.25], "Al3": [11.86, 4.49, 6.2], "Al4": [4.35, 1.67, 6.8], "Al5": [8.43, 8.56, 0.82], "Al6": [2.98, 4.96, 9.39], "Al7": [7.0, 9.37, 9.69], "Al8": [3.85, 4.18, 2.3], "Al9": [6.9, 2.57, 5.66], "Al10": [3.5, 7.81, 3.26], "Al11": [11.81, 8.93, 9.89], "Al12": [4.44, 10.61, 8.64], "Al13": [4.52, 2.49, 10.44], "Al14": [7.47, 3.2, 0.11], "Al15": [6.92, 3.77, 2.6], "Al16": [9.24, 3.97, 4.76], "Al17": [11.14, 1.96, 3.05], "Al18": [2.06, 10.48, 10.51], "Al19": [3.44, 1.39, 0.8], "Al20": [4.9, 1.44, 3.65], "Al21": [9.99, 2.93, 9.36], "La22": [5.13, 9.78, 1.43], "La23": [1.77, 1.89, 4.65], "La24": [2.36, 7.33, 0.39], "La25": [8.06, 5.72, 7.54], "La26": [3.8, 4.68, 5.91], "La27": [9.76, 8.42, 4.97], "La28": [6.03, 10.13, 5.41], "La29": [9.62, 0.05, 11.1], "La30": [11.67, 9.86, 2.2], "La31": [1.97, 9.15, 6.77], "La32": [8.18, 0.57, 3.15], "La33": [9.5, 5.98, 2.02], "La34": [11.05, 5.88, 10.09], "La35": [6.25, 5.96, 11.46], "La36": [5.01, 7.25, 8.21], "La37": [10.38, 0.74, 6.16], "La38": [7.34, 1.38, 8.5], "La39": [1.22, 1.65, 8.37], "La40": [0.93, 6.02, 3.69], "La41": [6.2, 6.78, 4.0], "La42": [1.05, 3.59, 0.58], "O43": [6.67, 6.02, 9.24], "O44": [5.27, 9.36, 9.53], "O45": [6.36, 11.12, 3.05], "O46": [8.87, 2.27, 10.58], "O47": [7.46, 8.31, 5.11], "O48": [4.96, 0.54, 7.99], "O49": [7.23, 2.28, 1.58], "O50": [0.37, 2.91, 2.79], "O51": [3.19, 5.73, 7.82], "O52": [6.2, 2.88, 10.28], "O53": [7.64, 4.69, 0.99], "O54": [12.26, 10.57, 10.26], "O55": [4.11, 6.01, 10.33], "O56": [9.74, 10.0, 6.77], "O57": [2.66, 10.66, 8.82], "O58": [8.08, 4.72, 3.63], "O59": [3.86, 3.14, 0.79], "O60": [9.28, 10.05, 1.13], "O61": [11.23, 5.34, 0.81], "O62": [9.39, 4.5, 8.97], "O63": [1.52, 5.15, 10.35], "O64": [2.8, 2.41, 6.84], "O65": [12.05, 8.43, -0.02], "O66": [2.43, 5.17, 1.93], "O67": [9.97, 7.36, 7.38], "O68": [11.64, 3.03, 9.91], "O69": [3.3, 3.22, 9.47], "O70": [9.7, 1.56, 8.29], "O71": [3.51, 6.43, 4.32], "O72": [8.2, 3.64, 6.13], "O73": [6.38, 2.58, 3.97], "O74": [10.9, 7.7, 3.02], "O75": [7.8, 10.93, 9.62], "O76": [3.91, 0.74, 2.31], "O77": [11.94, 5.48, 7.62], "O78": [9.17, 7.18, 0.04], "O79": [2.93, 9.75, 0.13], "O80": [1.45, 4.36, 5.23], "O81": [5.48, 4.82, 2.44], "O82": [4.25, 0.88, 5.23], "O83": [11.83, 2.78, 6.47], "O84": [4.68, 8.94, 3.89], "O85": [0.63, 7.84, 8.44], "O86": [10.08, 10.42, 3.91], "O87": [5.85, 6.05, 6.28], "O88": [10.1, 9.11, 9.56], "O89": [4.31, 0.71, 10.6], "O90": [1.86, 8.15, 2.77], "O91": [4.45, 7.54, 1.73], "O92": [7.6, 8.51, 8.27], "O93": [3.75, 3.02, 3.64], "O94": [6.97, 8.97, -0.08], "O95": [0.71, -0.14, 6.87], "O96": [4.27, 9.36, 7.08], "O97": [5.56, 2.94, 6.74], "O98": [7.63, 7.64, 2.16], "O99": [1.78, 1.26, 0.33], "O100": [10.35, 1.06, 1.81], "O101": [12.06, 0.73, 3.94], "O102": [12.3, 7.82, 5.73], "O103": [7.41, 0.93, 6.06], "O104": [10.54, 5.09, 5.1], "O105": [9.74, 2.4, 4.11], "Ti106": [1.38, 0.91, 2.24]}}, "gap_in_hse06_ev": 5.37, "gap_in_r2scan_ev": 4.31, "levels": [{"charges": "+4/+3", "above_valence_edge_in_hse06_ev": 2.46, "below_conduction_edge_in_hse06_ev": 2.91, "above_valence_edge_in_r2scan_ev": 1.97}, {"charges": "+3/+2", "above_valence_edge_in_hse06_ev": 3.68, "below_conduction_edge_in_hse06_ev": 1.69, "above_valence_edge_in_r2scan_ev": 2.92}, {"charges": "+2/+1", "above_valence_edge_in_hse06_ev": 4.31, "below_conduction_edge_in_hse06_ev": 1.06, "above_valence_edge_in_r2scan_ev": 3.5}, {"charges": "+1/0", "above_valence_edge_in_hse06_ev": 4.31, "below_conduction_edge_in_hse06_ev": 1.07, "above_valence_edge_in_r2scan_ev": 3.51}, {"charges": "+2/0", "above_valence_edge_in_hse06_ev": 4.31, "below_conduction_edge_in_hse06_ev": 1.06, "above_valence_edge_in_r2scan_ev": 3.5}], "vertical_levels": [{"from_charge": "+4", "to_charge": "+3", "above_valence_edge_in_hse06_ev": 4.45, "below_conduction_edge_in_hse06_ev": 0.93}, {"from_charge": "+3", "to_charge": "+4", "above_valence_edge_in_hse06_ev": 1.14, "below_conduction_edge_in_hse06_ev": 4.23}, {"from_charge": "+2", "to_charge": "+3", "above_valence_edge_in_hse06_ev": 2.09, "below_conduction_edge_in_hse06_ev": 3.28}, {"from_charge": "+1", "to_charge": "+2", "above_valence_edge_in_hse06_ev": 3.14, "below_conduction_edge_in_hse06_ev": 2.23}, {"from_charge": "0", "to_charge": "+1", "above_valence_edge_in_hse06_ev": 3.16, "below_conduction_edge_in_hse06_ev": 2.21}], "u_by_charge_in_hse06_ev": {"+3": 1.22, "+2": 0.63, "+1": 0.0}, "states_in_hse06": [{"charge": "+4", "unpaired_electrons": 0, "lowest_of_the_charges_tried_at_fermi_levels": "below 2.46 eV", "formation_energy_in_r2scan_ev": -9.68, "correction_included_in_hse06_ev": 2.49, "bonds_of_the_added_Ti": "O at 1.69, O at 1.88, O at 1.92, O at 1.97, O at 2.24 Å", "other_minima": [{"uncorrected_energy_over_this_in_hse06_ev": 0.13, "unpaired_electrons": 0}], "unpaired_electrons_tried_in_either_method": [0], "starts": {"HSE06": 3, "r²SCAN": 12}, "largest_force_ev_per_angstrom": 0.026, "relaxed_positions_of_atoms_that_moved_over_0.15_angstrom": {"Al5": [8.54, 8.47, 0.71], "Al11": [11.74, 9.03, 9.75], "Al13": [4.52, 2.64, 10.38], "Al17": [11.02, 2.49, 2.59], "Al18": [1.88, 10.6, 10.39], "Al19": [3.75, 1.37, 0.61], "La22": [5.7, 9.56, 1.68], "La23": [1.71, 1.73, 5.01], "La30": [11.61, 9.62, 2.07], "La31": [1.94, 9.26, 6.62], "La32": [8.36, 0.63, 3.21], "La34": [11.05, 5.94, 9.83], "La37": [10.2, 0.82, 6.34], "La42": [1.19, 3.58, 0.51], "O48": [5.07, 0.4, 7.91], "O50": [0.88, 1.77, 2.66], "O52": [6.19, 3.07, 10.3], "O54": [12.12, 10.74, 10.0], "O61": [11.13, 4.11, 1.87], "O63": [1.4, 5.18, 10.45], "O64": [2.87, 2.34, 6.98], "O65": [12.06, 8.51, -0.18], "O66": [2.39, 4.99, 1.96], "O68": [11.6, 3.21, 10.01], "O69": [3.11, 3.28, 9.61], "O70": [9.69, 1.55, 8.45], "O74": [10.9, 7.58, 2.94], "O76": [3.86, 0.51, 2.14], "O78": [9.44, 7.09, 0.11], "O79": [2.1, 10.07, 0.54], "O81": [5.43, 4.78, 2.6], "O83": [11.8, 2.84, 6.64], "O84": [4.85, 8.79, 3.88], "O85": [0.61, 7.97, 8.32], "O86": [10.33, 10.5, 3.91], "O89": [4.46, 0.84, 10.39], "O90": [1.89, 7.94, 2.69], "O92": [7.52, 8.62, 8.14], "O93": [3.73, 2.79, 3.61], "O94": [7.1, 8.86, -0.23], "O95": [0.77, 0.05, 6.72], "O98": [7.54, 7.67, 2.02], "O99": [2.0, 1.28, 0.27], "O101": [13.49, -0.16, 3.77], "O103": [7.58, 0.94, 6.12], "O105": [9.97, 2.51, 4.06], "Ti106": [1.92, 0.22, 2.24]}}, {"charge": "+3", "unpaired_electrons": 1, "carriers": "on or beside the defect", "lowest_of_the_charges_tried_at_fermi_levels": "above 2.46 eV and below 3.68 eV", "formation_energy_in_r2scan_ev": -7.71, "correction_included_in_hse06_ev": 1.39, "bonds_of_the_added_Ti": "O at 1.79, O at 1.99, O at 2.10, O at 2.21, O at 2.28, O at 2.42 Å", "atoms_with_most_spin": [{"atom": "Ti106", "spin": 0.88}], "unpaired_electrons_tried_in_either_method": [1], "starts": {"HSE06": 2, "r²SCAN": 13}, "largest_force_ev_per_angstrom": 0.021, "relaxed_positions_of_atoms_that_moved_over_0.15_angstrom": {"Al2": [11.89, 7.3, 7.18], "Al4": [4.41, 1.6, 6.92], "Al6": [2.92, 4.84, 9.51], "Al8": [3.78, 4.46, 2.6], "Al10": [3.58, 7.59, 3.14], "Al11": [11.93, 9.07, 9.81], "Al12": [4.37, 10.35, 8.3], "Al13": [4.53, 2.41, 10.73], "Al17": [10.96, 2.54, 2.61], "Al18": [2.14, 10.64, 10.43], "Al19": [3.41, 1.63, 1.17], "Al20": [4.77, 1.48, 3.77], "La22": [5.05, 10.04, 1.05], "La23": [1.77, 1.82, 4.96], "La26": [3.85, 4.54, 5.95], "La30": [11.46, 9.58, 2.15], "La31": [2.15, 9.35, 5.4], "La32": [8.07, 0.56, 3.29], "La33": [9.44, 5.88, 1.87], "La34": [11.09, 6.05, 9.76], "La36": [4.77, 7.13, 8.2], "O43": [6.51, 6.06, 9.24], "O45": [6.16, 11.17, 2.91], "O48": [5.07, 0.36, 7.97], "O49": [7.45, 2.27, 1.63], "O50": [0.79, 2.18, 2.88], "O51": [3.18, 5.45, 7.9], "O54": [12.37, 10.75, 10.03], "O55": [3.96, 6.01, 10.38], "O57": [2.88, 10.99, 8.91], "O59": [3.78, 3.32, 1.04], "O61": [10.92, 4.05, 1.69], "O64": [2.87, 2.37, 7.05], "O65": [12.1, 8.62, -0.02], "O66": [2.21, 5.21, 1.91], "O69": [3.2, 3.11, 9.82], "O71": [3.73, 5.97, 3.89], "O74": [10.81, 7.53, 3.03], "O76": [3.44, 0.73, 2.63], "O78": [9.42, 7.27, 0.03], "O79": [2.69, 10.0, 0.36], "O84": [4.43, 8.68, 4.19], "O85": [0.66, 7.67, 8.57], "O88": [10.2, 9.23, 9.55], "O89": [4.52, 0.7, 11.3], "O90": [1.88, 7.94, 2.91], "O91": [4.45, 7.75, 1.59], "O93": [3.75, 3.08, 3.81], "O95": [0.83, -0.04, 6.62], "O96": [4.09, 9.27, 6.92], "O98": [7.61, 7.5, 2.02], "O99": [1.79, 1.34, 0.48], "O100": [10.97, 0.91, 1.84], "O101": [12.94, -0.16, 3.85], "O102": [12.42, 7.93, 5.65], "O103": [7.55, 0.93, 5.88], "O105": [9.79, 2.47, 3.95], "Ti106": [1.22, 0.34, 2.25]}}, {"charge": "+2", "unpaired_electrons": 2, "carriers": "on or beside the defect", "lowest_of_the_charges_tried_at_fermi_levels": "above 3.68 eV and below 4.31 eV", "formation_energy_in_r2scan_ev": -4.8, "correction_included_in_hse06_ev": 0.79, "bonds_of_the_added_Ti": "O at 1.99, O at 2.07, O at 2.10, O at 2.29, O at 2.52 Å", "atoms_with_most_spin": [{"atom": "Ti106", "spin": 1.61}], "other_minima": [{"uncorrected_energy_over_this_in_hse06_ev": 0.25, "unpaired_electrons": 2, "carriers": "some trapped elsewhere in the film"}], "unpaired_electrons_tried_in_either_method": [0, 2], "starts": {"HSE06": 3, "r²SCAN": 21}, "largest_force_ev_per_angstrom": 0.033, "relaxed_positions_of_atoms_that_moved_over_0.15_angstrom": {"Al17": [11.22, 1.86, 2.96], "La22": [5.48, 9.65, 1.55], "La30": [11.37, 9.7, 2.01], "O58": [8.17, 4.6, 3.58], "O71": [3.29, 6.58, 4.36], "O76": [3.93, 0.54, 2.31], "O81": [5.44, 4.79, 2.6], "O84": [4.87, 8.88, 3.92], "O90": [2.0, 8.64, 2.73], "O92": [7.57, 8.61, 8.17], "O94": [6.98, 8.91, -0.24], "O98": [7.5, 7.69, 2.02], "O99": [1.8, 1.11, 0.63], "O101": [12.4, 0.58, 3.51], "O105": [9.92, 2.3, 4.16], "Ti106": [1.97, -0.63, 2.45]}}, {"charge": "+1", "unpaired_electrons": 3, "carriers": "on or beside the defect", "formation_energy_in_r2scan_ev": -1.3, "correction_included_in_hse06_ev": 0.3, "bonds_of_the_added_Ti": "O at 2.02, O at 2.11, O at 2.13, O at 2.33 Å", "atoms_with_most_spin": [{"atom": "Ti106", "spin": 1.97}, {"atom": "Al10", "spin": 0.15, "from_the_added_atom_angstrom": 2.9, "bonds": "O at 1.76, O at 1.78, O at 1.83, O at 1.83 Å"}, {"atom": "La22", "spin": 0.14, "from_the_added_atom_angstrom": 3.2, "bonds": "O at 2.34, O at 2.36, O at 2.50, O at 2.50, O at 2.60, O at 2.75, O at 3.08 Å"}, {"atom": "O90", "spin": 0.1, "from_the_added_atom_angstrom": 2.1, "bonds": "Al at 1.83, Ti at 2.13, La at 2.55, La at 2.64, La at 2.65 Å"}], "other_minima": [{"uncorrected_energy_over_this_in_hse06_ev": 0.1, "unpaired_electrons": 1}], "unpaired_electrons_tried_in_either_method": [1, 3], "starts": {"HSE06": 2, "r²SCAN": 17}, "largest_force_ev_per_angstrom": 0.03, "relaxed_positions_of_atoms_that_moved_over_0.15_angstrom": {"Al10": [3.53, 7.99, 3.27], "Al17": [11.24, 1.84, 2.98], "La22": [5.35, 9.73, 1.52], "La30": [11.39, 9.68, 1.99], "O58": [8.19, 4.59, 3.57], "O71": [3.33, 6.62, 4.37], "O76": [3.77, 0.63, 2.39], "O79": [2.89, 9.88, 0.29], "O84": [4.96, 8.83, 3.93], "O90": [1.85, 8.34, 2.65], "O101": [12.4, 0.58, 3.58], "O105": [9.92, 2.29, 4.16], "Ti106": [1.99, -0.84, 2.68]}}, {"charge": "0", "unpaired_electrons": 2, "carriers": "on or beside the defect", "lowest_of_the_charges_tried_at_fermi_levels": "above 4.31 eV", "formation_energy_in_r2scan_ev": 2.21, "bonds_of_the_added_Ti": "O at 2.01, O at 2.10, O at 2.10, O at 2.26 Å", "shortest_new_or_shortened_unbridged_contacts_between_the_films_cations": ["Al10–La31 at 3.17 Å"], "atoms_with_most_spin": [{"atom": "Ti106", "spin": 1.67}], "other_minima": [{"uncorrected_energy_over_this_in_hse06_ev": 0.34, "unpaired_electrons": 4, "carriers": "some trapped elsewhere in the film"}], "unpaired_electrons_tried_in_either_method": [0, 2, 4], "starts": {"HSE06": 2, "r²SCAN": 16}, "largest_force_ev_per_angstrom": 0.031, "relaxed_positions_of_atoms_that_moved_over_0.15_angstrom": {"Al10": [3.21, 8.5, 4.02], "Al16": [9.34, 3.85, 4.73], "Al17": [11.23, 1.85, 2.97], "La22": [5.36, 9.69, 1.39], "La24": [2.58, 7.26, 0.49], "La25": [8.1, 5.66, 7.38], "La30": [11.43, 9.67, 1.98], "La35": [6.33, 5.99, 11.27], "La40": [1.05, 6.18, 3.77], "La41": [6.09, 6.9, 3.79], "O43": [6.72, 6.09, 9.03], "O58": [8.22, 4.56, 3.57], "O71": [3.31, 6.75, 4.5], "O76": [3.72, 0.61, 2.44], "O79": [2.89, 9.94, 0.37], "O81": [5.45, 4.78, 2.64], "O84": [4.94, 8.88, 3.73], "O90": [1.94, 8.37, 2.62], "O91": [4.8, 7.55, 1.31], "O92": [7.57, 8.7, 8.14], "O94": [7.07, 8.91, -0.23], "O95": [0.63, -0.03, 6.95], "O101": [12.35, 0.58, 3.59], "O105": [9.91, 2.27, 4.15], "Ti106": [1.98, -0.8, 2.76]}}]}